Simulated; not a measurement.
{"formula": "Tm2Ti2O7", "space_group": "Fd-3m", "property": "point defect", "of": {"defect": "F on O's site", "site": ["O", "48f", 0.4176, 0.125, 0.125]}, "method": {"name": "r²SCAN supercell at one k-point, searched from several starting structures in PBEsol, relaxed in VASP, given its energies by single points in our DFT code, corrected for its size, and set against HSE06's band edges", "program": "VASP 6.6.1 for the supercells' structures, with our DFT code for their energies, our DFT code for the band edges and the permittivity, and pydefect 0.10.1 for the correction", "known_error": "Twenty donors' levels were 0.15 eV from measured ones on average, but the seven deeper than 0.1 eV were 0.4 off and the worst 1.4; formation energies were 0.5 eV off for Schottky and Frenkel pairs, nearly all in halides, and a like calculation of neutral oxygen vacancies was 0.8 eV off. All those tests but the oxygen vacancies' had VASP's energies for the supercells, and not our DFT code's. The cells weren't relaxed again in our DFT code, which would usually change the energies only slightly."}, "notes": ["Aligned by the mean electrostatic potential, HSE06's valence-band top lies 0.69 eV below r²SCAN's, and its conduction-band bottom 0.55 eV above r²SCAN's, whose gap is 3.17 eV with the supercell's settings. The 4f electrons of Tm are held in the core, so any band edge, level or trapping that they would bring is left out. Unless it is said below, a deep level stays put while those edges move, so its depth changes by that edge's shift.", "Only the nearest neighbours are listed, so longer bonds may be left out. In such a compound of Ti, HSE06's gap may be too wide as well as too narrow, and the levels' depths err with it. The edges' error also passes into the formation energies of charged states, and of those with a shallow or localised carrier.", "The remaining notes are on the crystal's structure and ground state.", "A real form can lie above another if it is made at high pressure or temperature. DFT can also misrank two forms, as r²SCAN puts rutile above anatase, and hcp Co above bcc.", "Tm is calculated as trivalent, with its 4f electrons held in the core, so their moment and levels are left out. Its PAW file is pslibrary's, regenerated with an added f projector that was set by agreement with VASP.", "Tm's empty 4f level may really lie below the conduction band, and narrow the gap.", "The gap in r²SCAN is usually too narrow, unless a real 4f level lies inside it."], "caution": "Some of these results are doubtful; see the notes after them.", "structure": {"origin_choice": 2, "cell": {"a": 9.996}, "sites": [["Tm", "16c", 0, 0, 0], ["Ti", "16d", 0.5, 0.5, 0.5], ["O", "8a", 0.125, 0.125, 0.125], ["O", "48f", 0.4176, 0.125, 0.125]], "relaxed_in": "r²SCAN", "starting_structure": "a calculated one from the Materials Project"}, "values": {"host_band_gap_eV": 4.41, "stable_charges": [1], "further_charges_may_be_stable": true, "transition_levels": [], "formation_energy_with_fermi_level_at_valence_band_top_eV": {"+1": -3.02}, "formation_energy_with_fermi_level_in_mid_gap_eV": -0.81, "growth_for_these_energies": {"favours_the_defect": "most", "chemical_potentials_from_elements_at_0_K_eV": {"F": -4.42, "O": -3.39}, "in_equilibrium_with": ["solid TmOF from the Materials Project", "solid Tm₃Ti₄O₁₂ (structure by analogy)"]}}, "ground_state": {"method": "r²SCAN", "program": "our DFT code", "energy_above_hull_meV_per_atom": 16, "magnetic_order_without_4f_moments": "none"}, "notes_on_the_results": {"notes": ["Charges from +1 to −1 were calculated, in a supercell of 88 atoms whose images lie 10.0 Å apart. There, at one mean-value k-point, away from Γ, VASP relaxed ten defect structures with PBEsol, and then, with r²SCAN, the best at each charge that the defect held. A relaxation stops, often at its first step in the second functional, once it is predicted to gain under 4 meV more in the first or 8 meV in the second, and that gain is counted. One that runs out of steps may have up to 50 meV left. The size correction (after Kumagai and Oba) uses a static permittivity of over 200. Of two sites it is on the one that is lowest at a charge of +1, by 1.02 eV in PBEsol. Its other charges were started only there, and on another site its levels may differ.", "The formation energies and levels are from single points in our DFT code with r²SCAN, at the same k-point, on the structures that VASP relaxed: the perfect cell's and the defect's at charges of +1, 0 and −1, and also as the trapped electron distorts it. The elements' energies are our DFT code's too, as the chemical potentials are. The structures, the spins, the orbitals that decide which states count and the relaxation that follows a capture are VASP's. So are r²SCAN's own gap and band edges above. Our DFT code holds the 4f electrons of Tm in the core too, with an f projector that was set by agreement with VASP.", "At a charge of +1, it has 2 Ti at 2.09 Å, 4 O at 2.54 Å and 2 Tm at 2.62 Å, where O had 2 Ti at 1.95 Å, 2 Tm at 2.43 Å and 4 O at 2.57 Å. At a charge of −1, it has 2 Ti at 2.11 Å, 4 O at 2.55 Å and 2 Tm at 2.66 Å, where O had 2 Ti at 1.95 Å, 2 Tm at 2.43 Å and 4 O at 2.57 Å.", "The following capture's numbers are only for information, and aren't settled, since the energy of one of its two charges isn't. At a charge of −1 the defect can capture a hole from the valence-band top, which frees 3.38 eV. The atoms then move, by 2.1 amu^½ Å in mass-weighted distance, and give 0.79 eV to phonons, so the emission peaks at 2.59 eV. Of that relaxation, 0.13 eV is the correction for the cell's size, mostly for the ions' polarisation beyond it. The motion and its forces are only those within the cell. By the forces that set off that motion, the phonons' mean energy is 60 meV, and so the Huang–Rhys factor is 13. That makes the band 0.51 eV wide at half its height in the cold, and 0.57 eV at 300 K. The two states' parabolas cross 2.1 eV up, which is the classical barrier to capture without light. Any error in HSE06's gap passes into these energies. This capture is at the level (0/−1), 3.38 eV above the valence-band top and 1.03 eV below the conduction-band bottom. That isn't among the levels above, since the state at a charge of 0 misses being stable by 0.18 eV where it comes nearest. In that state, with one unpaired electron and 87% of the atoms' spin on four Ti, it has 2 Ti at 2.10 Å, 4 O at 2.54 Å and 2 Tm at 2.62 Å, where O had 2 Ti at 1.95 Å, 2 Tm at 2.43 Å and 4 O at 2.57 Å.", "At a charge of −1, but for the move of the conduction-band bottom to HSE06's, electrons are bound hardly more deeply than in the perfect crystal, if at all, and may lie on the host. So that charge isn't counted. Whether a charge more negative than +1 is stable isn't known, since that turns on an energy that this method can't give.", "These numbers aren't settled, and are only for information. With the Fermi level at the valence-band top, the formation energy came out at 0.73 eV at a charge of 0 and 4.11 eV at −1. Counted from the valence-band top, the runs put the level (+1/−1) at 3.56 eV.", "F₂ and O₂ are taken as no richer than at 1000 K and 1 bar, and all else is at 0 K. With the Fermi level less than 3.02 eV above the valence-band top its energy is below zero, so it would form until it had pushed the Fermi level back.", "The remaining notes are on the crystal's structure and ground state.", "The crystal lies 16 meV per atom above another structure of this formula, one from the Materials Project in space group P2_1."]}, "run_times": {"this_property": ["Our DFT code, r²SCAN single point (22 atoms, 4×4×4 k-mesh): 8 s on 4 vCPUs (AMD EPYC).", "Our DFT code, HSE06 single point with band energies (22 atoms, 3×3×3 k-mesh, bands at 1 k-point): 32 s on 16 vCPUs (AMD EPYC).", "Our DFT code, r²SCAN single point with band energies (22 atoms, 4×4×4 k-mesh, bands at 4 k-points): 5 s on 4 vCPUs (AMD EPYC).", "Our DFT code, r²SCAN DFPT Γ-point phonons, permittivity and Born charges with their ground state (22 atoms, 4×4×4 k-mesh, 6×6×6 k-mesh for the field's response in a reduced basis): 6.0 min on 16 vCPUs (AMD EPYC).", "pydefect, finite-size charge corrections, 15 runs: 2 to 6 s each on 4 vCPUs, summing to 42 s.", "Our DFT code, r²SCAN single point, 5 runs (88 atoms, 1 k-point): from 16 s to 26 s (spin-polarised) on 16 vCPUs (Intel Xeon), summing to 93 s.", "Our DFT code, r²SCAN single point with band energies (22 atoms, 4×4×4 k-mesh, bands at 14 k-points): 4 s on 16 vCPUs (Intel Xeon).", "Its runs, timed or not, include those on the perfect crystal, and any on an element, but not those behind its hull of competing phases."]}}